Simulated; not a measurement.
{"property": "binding of a point defect to a dislocation", "host": "GaSb", "host_structure": "zinc-blende", "dislocation": "90° Shockley partial", "burgers_vector": "1/6⟨112⟩, 2.50 Å long", "line": "⟨110⟩", "glide_plane": "{111}", "core": "Ga core", "form": "glide set, with the double-period reconstruction", "defect": "interstitial Ni", "series": ["Interstitials at the 90° Shockley partial (Ga core; double period) in GaSb, by defect", "Interstitial Ni at the dislocations of GaSb, by dislocation"], "definition": "The defect's energy in the perfect crystal less that at its best place found at the core, each over the same cell without it, so that a positive value means attraction. The defect is defined by the atoms added and removed, and may take any shape. The main value has the Fermi level at the middle of each method's own gap, and on each side the charge that HSE06 makes stable there, among those found. The cores' own bands keep their filling.", "cell": "A periodic cell of 576 atoms, 17.3 Å long along the line, has two straight dislocations of opposite sign, joined by a ribbon of intrinsic stacking fault. Each lies 21 Å from the nearest other, and the cell was strained to cancel its mean stress, except along the line. The two cores are chemically unlike, and can carry opposite charges, which shifts each one's electrostatic potential. One dislocation takes the defect.", "method": "Plane-wave PAW DFT in our DFT code, at 0 K, with no vibrations or spin–orbit coupling. Every run has a cutoff of 330 eV (the middle of its fade, and below the program's default for many elements), with our DFT code's larger frozen core for Sb, and Gaussian smearing of 0.01 eV. r²SCAN relaxed the structures, at its own lattice. The values in HSE06 and a dielectric-dependent r²SCAN hybrid (6.4% exact exchange, which is 1/ε∞ in r²SCAN) are single points on those. Each supercell's energy follows our DFT code's search for lower electronic states, magnetic ones included. The reference is a perfect supercell of 576 atoms with the same length along the line. Forces are under 0.02 eV/Å, at the k-point (¼, ¼, ¼). Charged cells have Kumagai and Oba's correction, with r²SCAN's static permittivity (a mean of 16.8), and the two cells are aligned by the potential at the atoms farthest from the cores. A charge counts only where our own test finds its carriers bound to the defect, and not spread through the cell or along a core. A carrier that only a hybrid's own relaxation would trap is missed.", "search": "At the core the learned potential PET-OMat made 96 relaxations, from unlike hollows and other places and from random leaps. At each charge of the main search another learned potential relaxed 76 starts. In 152 more in all, the interstitial had changed places with a near atom. DFT relaxed 16 structures: the lowest of those, and at other charges its own lowest and some with a bond opened. The perfect crystal was searched likewise, with 8 in DFT.", "known_errors": "This kind of calculation missed its small check against measurements. In Si, r²SCAN binds neutral O 44% and neutral B 90% more strongly than measured, and neutral Au 53% more weakly, though measurements average over sites. A weaker check of sites, mostly against images of nitride alloys, passed with 9 of 10: in eight cases in GaN, AlN and diamond (four from one experiment) r²SCAN puts the solute on the observed side of the core, as its size alone would, and in GaN it picks the dislocation that gathers more Al, but not the one that gathers more Mg. Binding energies in other hosts, and the charge levels, are unchecked. In 15 repeats, a cell with 1.8 times the atoms changed r²SCAN's binding by 0.025 eV (3%) on average, and by up to 0.08 eV (20%) for a charged dopant in GaAs. In 5, a longer line changed it by 0.016 eV (1%) on average. In 29 random cases, two searches from different seeds, one twice as wide and neither with exchanges of atoms, gave main values within 0.05 eV in 25. For a vacancy and an interstitial in SiC they differed by 0.6 and 0.7 eV (19 and 66%). In 6 cases the energy at some charge differed by over 0.1 eV, so the other charges and the levels are less sure. On 67 bindings in 14 semiconductors, r²SCAN in VASP differed by 0.024 eV (2%) on average, and at most by 0.18 eV (43%), for Cu in InP. That leaves out five in which VASP ended in another spin state, and those in which it gave no value. In 58 tests of r²SCAN, PBEsol and RPBE on small cells, these settings gave forces within 0.5% of those at 600 eV with the default cores.", "doubts": ["A charged defect's binding here includes the electrostatic potential of a charged line, which depends on the distance to the other core, and in a real crystal on its screening.", "Some of these results are doubtful; see the notes after them."], "charge": {"at_the_core": 1, "in_the_perfect_crystal": 0}, "binding_energy_eV": {"r²SCAN": 0.7, "HSE06": 0.76, "dielectric-dependent r²SCAN hybrid": 0.72}, "by_charge": {"+2": {"r²SCAN at the core": "3 Ga + 3 Sb at 2.32–2.83 Å, 0.0 μB", "r²SCAN in the perfect crystal": "leaves holes in a band"}, "+1": {"r²SCAN at the core": "3 Ga + 3 Sb at 2.29–2.86 Å, 1.0 μB", "r²SCAN in the perfect crystal": "not calculated"}, "0": {"r²SCAN at the core": "3 Ga + 4 Sb at 2.39–2.88 Å, 0.0 μB", "r²SCAN in the perfect crystal": "3 Ga + 3 Sb at 2.49–2.61 Å, 0.0 μB", "binding_eV": {"r²SCAN": 0.53, "HSE06": 0.45}}, "−1": {"r²SCAN at the core": "not calculated", "r²SCAN in the perfect crystal": "1 Ga + 4 Sb at 2.29–2.53 Å, 1.0 μB, and metastable, as freeing carriers to a band gains 0.43 eV"}, "−2": {"r²SCAN at the core": "changes the other dislocation's bonds, probably by passing carriers to it", "r²SCAN in the perfect crystal": "1 Ga + 4 Sb at 2.30–2.51 Å, 0.0 μB, and metastable, as freeing carriers to a band gains 0.61 eV"}}, "charge_levels": {"about": "Transitions between the charges that count, in eV above the perfect crystal's valence edge, so with no shallow, hydrogen-like ones. HSE06 has only the charges that r²SCAN makes stable, or nearly so, in or near its gap, at the core or in the crystal. The core's are given only within the window in which the clean core stays neutral, as judged by the clean array's bands and by opening a bond to trap two carriers.", "r²SCAN": {"crystal's_gap": 0.42, "in_the_perfect_crystal": "none found", "window": [0.07, 0.37], "at_the_core": {"+2/+1": 0.2}, "binding_eV_with_the_Fermi_level_at_the_window's_ends": [0.97, 0.54]}, "HSE06": {"crystal's_gap": 0.78, "window": [0.1, 0.68], "at_the_core": {"+2/+1": 0.23}, "binding_eV_with_the_Fermi_level_at_the_window's_ends": [0.47]}}, "by_place": {"about": "r²SCAN's binding at each unlike place that it relaxed, with the charge 0 there and in the perfect crystal. It leaves out 2 where the defect didn't hold that charge or the other dislocation changed, which may be lower.", "columns": ["x from the core's middle (Å)", "y", "the clean site's volume (% over the crystal's)", "nearest atoms", "binding (eV)"], "rows": [[-1.2, 1.5, -1.6, "3 Ga + 4 Sb at 2.39–2.88 Å", 0.53], [0.3, -1.9, 2.9, "2 Ga + 3 Sb at 2.34–2.66 Å", 0.5], [0.1, -2.0, 2.9, "3 Ga + 3 Sb at 2.48–2.90 Å", 0.36], [-1.0, 0.3, 0.6, "2 Ga + 3 Sb at 2.24–2.66 Å", 0.34]]}, "structures_in_r²SCAN": {"about": "Of the main states. Atoms are given in Å from the guest, with z along the line, and at the core y normal to {111}. The crystal's nearest neighbours are 2.66 Å apart. An interstitial's clean site is the six nearest atoms of the clean cell. A Löwdin charge depends on its basis, and suits only a comparison of the two places.", "clean_core": {"period_ang": 8.67, "in_8.67_ang_of_line": {"rings_of_3_4_5_or_7_atoms": {"5": 4, "7": 8}, "atoms_without_their_four_usual_neighbours": {"Ga bonded to 1 Ga and 3 Sb": 4}}, "shortest_and_longest_bonds_ang": {"Ga–Sb": [2.61, 2.79], "Ga–Ga": [2.49, 2.5]}, "least_and_greatest_bond_angle_deg": [91, 135]}, "at_the_core": {"ang_from_the_core's_middle": 1.9, "side": "the extra half-plane's (compressed)", "clean_site's_Voronoi_volume_percent_over_the_crystal's": -1.7, "electron's_potential_energy_at_the_clean_site_over_the_far_atoms'_eV": 0.45, "nearest_atoms": "3 Ga + 3 Sb at 2.29–2.86 Å", "host_atoms_that_moved_over_0.3_bonds": 0, "Lowdin_charge_e": 0.6, "moment_added_to_the_cell_muB": 1.0, "guest's_Hirshfeld_moment_muB": 0.45, "charge_correction_eV": 0.04, "atoms": ["Ni 0.00 0.00 0.00", "Ga 0.37 -1.25 1.88", "Ga -2.00 -1.25 0.35", "Ga -0.15 2.39 0.19", "Sb 1.03 1.18 -2.13", "Sb 1.71 -2.08 -0.40", "Sb 1.06 1.33 2.29", "Sb -2.60 1.36 0.13", "Ga 1.91 -1.21 -3.05", "Sb -3.22 -2.25 -1.85", "Ga 4.25 -1.38 0.20", "Ga 3.43 2.26 -2.01", "Sb -3.40 -2.28 2.36", "Ga 3.54 2.21 2.30"]}, "in_the_perfect_crystal": {"nearest_atoms": "3 Ga + 3 Sb at 2.49–2.61 Å", "host_atoms_that_moved_over_0.3_bonds": 0, "Lowdin_charge_e": 0.45, "moment_added_to_the_cell_muB": 0.0, "relaxation_volume_from_the_cell's_pressure_ang3": 4.2, "atoms": ["Ni 0.00 0.00 0.00", "Ga 1.82 -1.28 -1.13", "Ga 0.58 2.21 1.01", "Ga -1.89 -1.28 1.00", "Sb 1.83 1.40 -1.23", "Sb -0.71 -2.19 -1.23", "Sb -1.98 1.40 0.96", "Ga 1.83 -1.29 3.18", "Sb -0.67 -2.18 3.18", "Sb 1.84 1.36 3.18", "Sb 3.09 -2.19 1.02", "Sb -1.94 1.37 -3.35", "Ga 0.55 2.27 -3.38", "Ga -1.96 -1.28 -3.38", "Ga -3.22 2.27 -1.21"]}}, "notes_on_the_results": {"doubts": ["Our DFT code warned of gap_may_close in HSE06 and the dielectric-dependent r²SCAN hybrid."]}, "run_times": ["r²SCAN relaxation of the host alone in the dipole's cell, with a search for lower electronic states, in our DFT code (576 atoms): 64 s on one H100.", "a search of a defect's sites and shapes, with the learned potential PET-OMat, 2 runs (576 atoms): 276 to 517 s each on 16 vCPUs (AMD EPYC 9755).", "r²SCAN relaxation of the defect in the dipole's cell, with a search for lower electronic states, in our DFT code, 16 runs (577 atoms): 101 to 237 s each on one H100.", "relaxations with a learned potential, and not DFT, 12 runs (577 atoms): 5 to 23 s each on one shared H100.", "HSE06 single point of the defect in the dipole's cell, with a search for lower electronic states, in our DFT code, 3 runs (577 atoms): 209 to 293 s each on one H100.", "HSE06 single point of the host alone in the dipole's cell, with a search for lower electronic states, in our DFT code (576 atoms): 132 s on one H100.", "r²SCAN relaxation of carriers that the clean core traps, in the dipole's cell, with a search for lower electronic states, in our DFT code, 2 runs (576 atoms): 65 to 146 s each on one H100.", "HSE06 single point of carriers that the clean core traps, in the dipole's cell, with a search for lower electronic states, in our DFT code (576 atoms): 147 s on one H100.", "dielectric-dependent r²SCAN hybrid single point of the defect in the dipole's cell, with a search for lower electronic states, in our DFT code (577 atoms): 203 s on one H100.", "dielectric-dependent r²SCAN hybrid single point of the host alone in the dipole's cell, with a search for lower electronic states, in our DFT code (576 atoms): 180 s on one H100.", "r²SCAN relaxation of the host alone in the perfect supercell, with a search for lower electronic states, in our DFT code (576 atoms): 57 s on one H100.", "r²SCAN relaxation of the defect in the perfect supercell, with a search for lower electronic states, in our DFT code, 8 runs (577 atoms): 93 to 234 s each on one H100.", "HSE06 single point of the defect in the perfect supercell, with a search for lower electronic states, in our DFT code, 2 runs (577 atoms): 215 to 589 s each on one H100.", "HSE06 single point of the host alone in the perfect supercell, with a search for lower electronic states, in our DFT code (576 atoms): 136 s on one H100.", "dielectric-dependent r²SCAN hybrid single point of the defect in the perfect supercell, with a search for lower electronic states, in our DFT code (577 atoms): 216 s on one H100.", "dielectric-dependent r²SCAN hybrid single point of the host alone in the perfect supercell, with a search for lower electronic states, in our DFT code (576 atoms): 161 s on one H100."]}